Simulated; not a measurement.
{"formula": "LaMgFe2Al7", "space_group": "Pbam", "property": "Bader charges", "method": {"name": "r²SCAN, with Bader's analysis of the density", "program": "our DFT code", "known_error": "In our tests on over 100 crystals, our DFT code's and VASP's mean charges of an element differed by 0.01 e in the median, and by about 0.3 e at most, in perchlorates, where our DFT code's match a calculation with all the electrons."}, "notes": ["Sites are numbered by element in the order of the structure's list, and are given only where an element's atoms differ by 0.05 e or more.", "A Bader charge is not an oxidation state: in a salt it's usually smaller, and in an alloy it also counts how the atoms share the space.", "Our own script averages the atoms' charges, and gives any maximum of the density on a bond between two like atoms of a non-metal or metalloid to those atoms.", "Electrons between the atoms, as in an electride, count as an atom's unless the density has a maximum there.", "The remaining notes are on the crystal's structure and ground state.", "r²SCAN puts the magnetic metals Cr, Fe and Co too low in energy beside many of their compounds, so one that has been made can seem unstable, most of all where that element is among its competing phases.", "r²SCAN can give a metal moments that are too large, or that the real one lacks, and can choose the wrong order."], "structure": {"cell": {"a": 12.929, "b": 14.544, "c": 4.029}, "sites": [["La", "4g", 0.163, 0.1812, 0], ["Mg", "4g", 0.171, 0.4512, 0], ["Fe", "4g", 0.0319, 0.5886, 0], ["Fe", "4g", 0.1366, 0.8971, 0], ["Al", "2a", 0, 0, 0], ["Al", "2d", 0, 0.5, 0.5], ["Al", "4g", 0.0889, 0.7429, 0], ["Al", "4h", 0.0215, 0.866, 0.5], ["Al", "4h", 0.0496, 0.3229, 0.5], ["Al", "4h", 0.1549, 0.619, 0.5], ["Al", "4h", 0.1621, 0.0038, 0.5], ["Al", "4h", 0.2242, 0.8245, 0.5]], "relaxed_in": "r²SCAN", "starting_structure": "a calculated one from the Materials Project"}, "values": {"mean_charges_e": {"La": 1.23, "Mg": 1.55, "Fe": -3.71, "Al": 0.66}, "charges_of_unlike_sites_e": {"Fe1": -3.16, "Fe2": -4.27, "Al1": 1.32, "Al2": 1.23, "Al3": 1.21, "Al4": 0.64, "Al5": 0.29, "Al6": 0.31, "Al7": 0.44, "Al8": 0.48}, "mean_basin_volumes_Å3": {"La": 22.8, "Mg": 6.4, "Fe": 30.2, "Al": 14.3}}, "ground_state": {"method": "r²SCAN", "program": "our DFT code", "energy_above_hull_meV_per_atom": 10, "magnetic_order": "antiferromagnetic"}, "run_times": {"this_property": ["Our DFT code, r²SCAN single point with Bader charges (88 atoms, 60 k-points, spin-polarised): 6.3 min on 16 vCPUs (Intel Xeon)."]}}